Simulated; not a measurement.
{"formula": "Y3Ni2Cu9", "space_group": "Immm", "property": "Bader charges", "method": {"name": "r²SCAN, with Bader's analysis of the density", "program": "our DFT code", "known_error": "In our tests on over 100 crystals, our DFT code's and VASP's mean charges of an element differed by 0.01 e in the median, and by about 0.3 e at most, in perchlorates, where our DFT code's match a calculation with all the electrons."}, "notes": ["Sites are numbered by element in the order of the structure's list, and are given only where an element's atoms differ by 0.05 e or more.", "A Bader charge is not an oxidation state: in a salt it's usually smaller, and in an alloy it also counts how the atoms share the space.", "Our own script averages the atoms' charges, and gives any maximum of the density on a bond between two like atoms of a non-metal or metalloid to those atoms.", "Electrons between the atoms, as in an electride, count as an atom's unless the density has a maximum there."], "values": {"mean_charges_e": {"Y": 1.7, "Ni": -0.43, "Cu": -0.47}, "charges_of_unlike_sites_e": {"Cu1": -0.31, "Cu2": -0.44, "Cu3": -0.55}, "mean_basin_volumes_Å3": {"Y": 14.8, "Ni": 14.4, "Cu": 15.4}}, "structure": {"cell": {"a": 4.076, "b": 8.743, "c": 11.908}, "sites": [["Y", "2a", 0, 0, 0], ["Y", "4i", 0, 0, 0.3091], ["Ni", "4h", 0, 0.1953, 0.5], ["Cu", "2d", 0.5, 0, 0.5], ["Cu", "8l", 0, 0.2776, 0.1179], ["Cu", "8l", 0, 0.3542, 0.3276]], "relaxed_in": "r²SCAN", "starting_structure": "a calculated one from the Alexandria database"}, "ground_state": {"method": "r²SCAN", "program": "our DFT code", "energy_above_hull_meV_per_atom": 44, "magnetic_order": "none"}, "run_times": {"this_property": ["Our DFT code, r²SCAN single point with Bader charges (14 atoms, 432 k-points): 24 s on 16 vCPUs (AMD EPYC)."]}}